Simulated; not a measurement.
{"formula": "BaAuF6", "space_group": "P-1", "property": "quasiparticle band gap", "method": {"name": "G₀W₀ from r²SCAN, without phonons or spin–orbit coupling", "program": "VASP 6.6.1", "known_error": "We have no test on such magnets, and in our tests on 16 magnetic insulators of 3d metals, G₀W₀ from r²SCAN missed the measured gap, mostly an optical one, by 0.35 eV on average and by 1.1 at worst, and was usually too narrow."}, "notes": ["Whether the gap is direct is judged in the zone of the magnetic cell, which is twice as large as the crystal's primitive cell and folds its bands.", "Spin–orbit coupling on Au could move the gap by tenths of an eV or more, either way.", "VASP gives the quasiparticle levels, in the ground state's magnetic order, and our own scripts extrapolate them in k-points and basis and interpolate them between k-points.", "The remaining notes are on the crystal's structure and ground state.", "r²SCAN can choose the wrong magnetic order, or give one to a crystal that really has none."], "caution": "Some of these results are doubtful; see the notes after them.", "values": {"band_gap_eV": 3.6, "gap_type": "indirect, but nearly direct", "least_direct_gap_eV": 3.64, "numerical_error_eV": 0.19, "band_gap_with_spin_orbit_eV": null, "band_gap_in_r²SCAN_eV": 1.22, "quasiparticle_weight_at_valence_top": 0.74, "quasiparticle_weight_at_conduction_bottom": 0.75}, "structure": {"cell": {"a": 4.682, "b": 5.036, "c": 5.121, "alpha": 95.9, "beta": 98.36, "gamma": 98.04}, "sites": [["Ba", "1a", 0, 0, 0], ["Au", "1h", 0.5, 0.5, 0.5], ["F", "2i", 0.1544, 0.5599, 0.2688], ["F", "2i", 0.269, 0.1653, 0.5564], ["F", "2i", 0.4367, 0.7462, 0.851]], "relaxed_in": "r²SCAN", "starting_structure": "a calculated one from the Open Quantum Materials Database"}, "ground_state": {"method": "r²SCAN", "program": "our DFT code", "energy_above_hull_meV_per_atom": 22, "band_gap_eV": 1.24, "band_gap_with_spin_orbit_eV": 1.17, "magnetic_order": "antiferromagnetic"}, "notes_on_the_results": {"notes": ["Other k-points, in another valley or along a flat band, lie so near an edge in energy that whether the gap is direct is too close to tell.", "By their charge within the atoms' spheres, at the nearest k-points that were calculated, the states at the top are 49% F p and 41% Au d, and those at the bottom 46% Au d and 43% F p. In these runs r²SCAN's own gap is 1.22 eV. The electrons' permittivity ε∞, in the RPA on r²SCAN's orbitals, is 2.9 on the finest mesh, and 3.0 on the one before. The quasiparticles' weights Z are 0.74 at the top and 0.75 at the bottom.", "Convergence: meshes of 8 and 12 k-points, with the screening and the empty bands cut off at 100 eV, put the two edge states 3.64 eV apart. Extrapolating the mesh changes that by +0.01 eV, and extrapolating the basis by −0.05 eV. These steps are numerical, and only their sum is G₀W₀'s gap. The basis's effect was found on a coarse mesh, in the chemical cell with parallel spins, with cutoffs of up to 400 eV, and carried to these states by a fit on their orbitals. The gap's numerical error is about ±0.19 eV, mostly from the basis.", "What spin–orbit coupling adds couldn't be calculated."]}, "run_times": {"this_property": ["Our DFT code, r²SCAN single point with band energies (16 atoms, 180 k-points, bands at 5 k-points, spin-polarised): 21 s on 16 vCPUs (Intel Xeon)."]}}